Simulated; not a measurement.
{"formula": "Np(SeO3)2", "space_group": "P2_1/c", "property": "magnetic ground state among collinear orders", "method": {"name": "r²SCAN+U (U = 1 eV on Np)", "program": "dft", "known_error": "Our tests don't give its error for the magnetic order of a compound of Np or Pu, and it can choose the wrong order, or give one to a crystal that really has none."}, "notes": ["The moments are spins alone, and a site's is that within a sphere whose radius is about 0.4 of its atom's shortest bond.", "The values with spin–orbit coupling rest on a further run, with no atom moved and the spins started along c. All the others leave it out. A small change in an actinide's spin doesn't show that the coupling matters little.", "The moments on neptunium are the spins alone, without the orbital moment, which opposes the spin and is usually as large or larger. The real moments on neptunium, and their order, may be quite different, or they may vanish."], "caution": "Some of these results are doubtful; see the notes after them.", "structure": {"cell": {"a": 7.033, "b": 10.753, "c": 8.668, "beta": 125.64}, "sites": [["Np", "4e", 0.2453, 0.0976, 0.4893], ["Se", "4e", 0.1943, 0.7165, 0.9317], ["Se", "4e", 0.2857, 0.073, 0.072], ["O", "4e", 0.0089, 0.6021, 0.9159], ["O", "4e", 0.0516, 0.743, 0.2019], ["O", "4e", 0.1517, 0.0847, 0.1831], ["O", "4e", 0.3875, 0.6057, 0.957], ["O", "4e", 0.4129, 0.2173, 0.1222], ["O", "4e", 0.4707, 0.016, 0.782]], "relaxed_in": "r²SCAN+U (U = 1 eV on Np)", "starting_structure": "a measured one from the Crystallography Open Database"}, "values": {"magnetic_order": "ferromagnetic", "kind_of_order_is_decided_in_this_method": false, "net_moment_μB_per_formula_unit": 3.0, "magnetisation_T": 0.26, "site_moments_μB": {"Np": 2.63}, "with_spin_orbit": {"sizes_of_spin_moments_μB": {"Np": 2.49}, "net_spin_moment_μB_per_formula_unit": 2.86}, "without_it_on_the_same_k_points": {"sizes_of_spin_moments_μB": {"Np": 2.63}, "net_spin_moment_μB_per_formula_unit": 3.0}, "list_of_orders": [{"order": "parallel spins", "energy_meV_per_magnetic_atom": 0}, {"order": "spins opposed in all of the Np–Np pairs at 4.06 Å and all at 5.43 Å", "energy_meV_per_magnetic_atom": 0.4}, {"order": "spins opposed in none of the Np–Np pairs at 4.06 Å and half at 5.43 Å", "energy_meV_per_magnetic_atom": 0.5}, {"order": "spins opposed in all of the Np–Np pairs at 4.06 Å and half at 5.43 Å", "energy_meV_per_magnetic_atom": 0.7}]}, "ground_state": {"method": "r²SCAN+U", "program": "dft", "energy_above_hull_meV_per_atom": 0}, "notes_on_the_results": {"notes": ["By their coarse meshes of k-points, the list's energies can be several meV off.", "The lowest orders that were compared lie within 1 meV per magnetic atom of each other, so in this method the crystal would order only below about 10 K, if at all, unless other pairs of spins couple more strongly.", "The magnetic order is undecided, since the lowest states are too close to rank with confidence. One of them has opposed spins and no net moment, and the values are for another.", "This is the lowest state found from 14 collinear starts. The list's distances and energies, per Np, are from rougher runs with fewer k-points, on the structure relaxed from parallel spins. With the full k-points, and relaxed only where that promised a gain, the best other state of short period (spins opposed in none of the pairs at 4.06 Å and half at 5.43 Å) lies 0.4 meV per Np higher. An order that turns over less often, as with two layers up and two down, or unevenly, as with one spin in four, lies closer to parallel spins, at +0.3 meV per Np with the full k-points, but isn't counted as the best other state. The gap depends on the order: in r²SCAN+U and on the same k-points, another state, with opposed spins and no net moment, has a gap that is 0.14 eV wider. In the rougher runs, an opposed order at +1.5 meV per Np has a gap in r²SCAN+U that is 0.21 eV wider than parallel spins'. The list leaves out further states, from +0.8 up.", "The electrons with a U may settle in several states, and this is the lowest that a search found in this cell."]}}